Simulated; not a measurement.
{"formula": "MnH2CPO6", "space_group": "C2/m", "property": "orbital make-up of the electronic states", "method": {"name": "r²SCAN+U (U = 1.7 eV on Mn), with Löwdin's projections of the states", "program": "our DFT code", "known_error": "In our tests on eleven compounds of Cr to Ni, VASP's U, which acts on other orbitals than our DFT code's, gave the d states 1 to 9 points more of the valence edge, in one made the lowest empty state another band's, and moved the d states' centre up by up to 0.4 eV and the anion's p down by up to 0.6 in the five where those were compared, while another choice of orbitals often changes a share by 10 to 60% of itself."}, "notes": ["Our DFT code projects the states on free atoms' orbitals, made orthogonal by Löwdin's method, and our own script averages over energy, so counts and shares are approximate.", "A shell's centre is the mean energy of the middle 80% of its filled states, over all its element's atoms, and its marks are the means around their 10% and 90% points. Its count includes its share of the bonds, so a formally empty shell has one too.", "Energies are from the valence-band top, and states are counted down to −12 eV. A shell may have gaps between its marks, so its centre is a mean and needn't be a level. Weight in a distant band can pull a mark far out, and the centre too.", "The U lowers the filled states of the shell that it acts on and raises the empty ones, so these figures depend on its size.", "The shares of the highest filled and the lowest empty state are means over any states that are degenerate with them. Those within 0.3 eV can differ, since a flatter band nearby can outweigh that state.", "The rest of the states lies in shells that aren't named, such as most elements' outer s, or in no orbital, as between the atoms. Most metals' empty p shells aren't projected on, so their neighbours' counts and shares take in part of that weight.", "The remaining notes are on the crystal's structure and ground state.", "In our tests on oxides of divalent Mn or Ni, the gap in r²SCAN with a U was mostly too narrow, by up to 1.8 eV.", "r²SCAN+U can choose the wrong magnetic order, or give one to a crystal that really has none."], "caution": "Some of these results are doubtful; see the notes after them.", "values": {"filled_shells": {"Mn 3d": {"electrons_per_atom": 5.2, "centre_eV": -1.79, "lower_mark_eV": -4.4, "upper_mark_eV": -0.2}, "H 1s": {"electrons_per_atom": 0.4, "centre_eV": -8.92, "lower_mark_eV": -10.6, "upper_mark_eV": -4.6}, "C 2p": {"electrons_per_atom": 1.8, "centre_eV": -7.05, "lower_mark_eV": -11.6, "upper_mark_eV": -3.3}, "P 3p": {"electrons_per_atom": 1.1, "centre_eV": -6.54, "lower_mark_eV": -9.2, "upper_mark_eV": -3.7}, "O 2p": {"electrons_per_atom": 5.0, "centre_eV": -4.17, "lower_mark_eV": -8.4, "upper_mark_eV": -1.6}}, "shares_within_0.3_eV_of_the_valence_band_top_percent": {"Mn 3d": 55, "O 2p": 41, "P 3p": 1, "the rest": 3}, "shares_within_0.3_eV_of_the_conduction_band_bottom_percent": {"C 2p": 47, "O 2p": 46, "Mn 3d": 2, "H 1s": 1, "the rest": 4}, "shares_of_the_highest_filled_state_percent": {"Mn 3d": 52, "O 2p": 45, "P 3p": 1, "the rest": 2}, "shares_of_the_lowest_empty_state_percent": {"C 2p": 47, "O 2p": 46, "Mn 3d": 1, "the rest": 5}}, "structure": {"cell": {"a": 5.999, "b": 15.053, "c": 5.517, "beta": 111.87}, "sites": [["Mn", "4g", 0, 0.1922, 0], ["H", "8j", 0.2213, 0.4049, 0.3228], ["C", "4i", 0.103, 0, 0.9478], ["P", "4h", 0, 0.329, 0.5], ["O", "8j", 0.1114, 0.2758, 0.7503], ["O", "8j", 0.1787, 0.0744, 0.9106], ["O", "8j", 0.2084, 0.39, 0.4926]], "relaxed_in": "r²SCAN+U (U = 1.7 eV on Mn)", "starting_structure": "a measured one from the Crystallography Open Database"}, "ground_state": {"method": "r²SCAN+U", "program": "our DFT code", "energy_above_hull_meV_per_atom": 25, "magnetic_order": "antiferromagnetic"}, "notes_on_the_results": {"notes": ["What a shell has below the lowest energy that is counted, as in the 2s bands of N, O and F, is left out, so its count can be short. That limit may run through a band here, so the marks and centres of H 1s and C 2p may depend on it."]}, "run_times": {"this_property": ["Our DFT code, r²SCAN+U single point with density of states (44 atoms, 45 k-points, 490-point k-mesh for the density of states, spin-polarised): 4.0 min on 16 vCPUs (AMD EPYC)."]}}